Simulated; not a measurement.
{"formula": "RbRhNp2S4", "space_group": "Cmcm", "property": "electric field gradients and quadrupole couplings", "method": {"name": "r²SCAN", "program": "dft", "known_error": "In our tests on 74 crystals, none a known magnet or with a U, 83 quadrupole couplings lay typically 10% from the measured ones, but small ones can be far off, and in four salts with nearly degenerate d orbitals Fe's Mössbauer splittings were mostly 1.6 to 3 times too large."}, "notes": ["The gradients are for atoms at rest. Vzz is the tensor's principal value of largest size. A coupling is the size of eQVzz/h, for the isotope's tabulated quadrupole moment Q (Stone, IAEA, INDC(NDS)-0833, 2021). A site's number counts its element's sites in the structure's order.", "Spin–orbit coupling is left out, which can move the gradients at and beside Np. In our tests it moved some heavy elements' by next to nothing, and Bi's in Bi₂Se₃ by over half.", "The gradients are those of the magnetic state, whose order, uneven filling of the orbitals or slight distortion can give a site a gradient or an asymmetry that the structure's symmetry forbids. Where it makes a site's atoms differ, the largest is given. An NQR line leaves out the hyperfine field of that order, which would split it.", "The remaining notes are on the crystal's structure and ground state.", "A partly filled 5f shell has several states in r²SCAN, and a calculation can end in one that is up to 0.1 eV per atom above the lowest, with another gap and another ranking of the magnetic orders. In our tests, r²SCAN's volumes for metals with moments on uranium, plutonium or americium ran from 6% too small to 15% too large.", "The ground state's moments on neptunium are the spins alone, without the orbital moments that spin–orbit coupling brings. The real moments on neptunium, and their order, may be quite different, and in many such metals they vanish.", "DFT can miss strong correlation in the 5f bands of neptunium, so the real states at the Fermi level may be quite different.", "r²SCAN can give a metal moments that are too large, or that the real one lacks, and can choose the wrong order."], "caution": "Some of these results are doubtful; see the notes after them.", "values": {"sites": {"Rb": {"Vzz_1e21_V_per_m2": -2.67, "asymmetry": 0.51, "Vzz_axis": "along b", "isotope": "87Rb", "quadrupole_coupling_size_MHz": 8.6, "highest_NQR_line_MHz": 4.48}, "Rh": {"Vzz_1e21_V_per_m2": -8.79, "asymmetry": 0.75}, "Np": {"Vzz_1e21_V_per_m2": null}, "S1": {"Vzz_1e21_V_per_m2": -1.4, "asymmetry": 0.01, "isotope": "33S", "quadrupole_coupling_size_MHz": 2.35, "highest_NQR_line_MHz": 1.18}, "S2": {"Vzz_1e21_V_per_m2": 7.69, "asymmetry": 0.4, "isotope": "33S", "quadrupole_coupling_size_MHz": 12.9, "highest_NQR_line_MHz": 6.63}, "S3": {"Vzz_1e21_V_per_m2": 4.69, "asymmetry": 0.09, "isotope": "33S", "quadrupole_coupling_size_MHz": 7.87, "highest_NQR_line_MHz": 3.94}}}, "structure": {"cell": {"a": 3.899, "b": 14.231, "c": 13.855}, "sites": [["Rb", "4c", 0, 0.1043, 0.25], ["Rh", "4c", 0, 0.8357, 0.25], ["Np", "8f", 0, 0.3656, 0.0624], ["S", "4a", 0, 0, 0], ["S", "4c", 0, 0.425, 0.25], ["S", "8f", 0, 0.2645, 0.6078]], "relaxed_in": "r²SCAN", "starting_structure": "a calculated one from the Alexandria database"}, "ground_state": {"method": "r²SCAN", "program": "dft", "energy_above_hull_meV_per_atom": 68, "magnetic_order": "ferrimagnetic", "kind_of_order_is_decided_in_this_method": false}, "notes_on_the_results": {"notes": ["In 10²¹ V/m², Vzz comes out as −2.75 (asymmetry 1.00) at Np. That isn't given as a value, since the f shell may be partly filled, and this calculation can't be relied on for which of its orbitals are filled.", "At Rh, S1, S2 and S3, a coarser mesh of k-points may change the gradient by up to a quarter, or by 0.04 × 10²¹ V/m² where it is small.", "Where the asymmetry is near 1, Vzz's sign and axis say little.", "The remaining notes are on the crystal's structure and ground state.", "The magnetic order is undecided, since the lowest states are too close to rank with confidence."]}, "run_times": {"this_property": ["r²SCAN single point with electric field gradients, 2 runs (16 atoms, spin-polarised): 2.5 min (576 k-points) and 2.5 min (240 k-points) on 16 vCPUs."]}}